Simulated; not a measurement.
{"material": "amorphous SiO₂/largely crystalline HfO₂ with an oxide layer of 50% Ca and 50% Zr", "family": "dipole layers between amorphous silica and largely crystalline hafnia", "design": {"dopant": "Zr", "codopant": "Ca", "share": 50}, "added_cations_1e14_per_cm2": {"Ca": 3.63, "Zr": 3.63}, "method": "Learned potentials made this structure. NEP89 quenched the two films, and PET-MAD relaxed them, and then, with every mass set to 25 u, melted the middle of the stack at 5000 K, held it at 3200 K for 4.5 ps, cooled it to 1400 K in 9 ps and then to 100 K, and relaxed it. r²SCAN at 500 eV (PAW, Γ point, dipole correction) then relaxed it for up to 12 steps, towards 0.12 eV/Å. Atoms tagged 0 stayed where the potentials put them, and those tagged 2 moved as one body. The undoped stacks' and crystalline oxides' values were calculated beforehand in the DFT code, with the same PAW files. A threshold shift is the vacuum step of a blank, which is the same stack with a layer of HfO₂, less this stack's.", "check_against_measurements": "This method missed its check: for six elements, differences between mean shifts were 0.32 V off, where 0.25 was allowed and predicting no change gives 0.44. That supports a large change's direction, and not its size. The other quantities are unchecked. No measured shift was compared for Ca. No measured shift was compared for Zr.", "limits": "There is no silicon channel, gate metal or fixed charge, and the layer was put at the interface by hand. The potentials have no explicit long-range electrostatics. PET-MAD's energies favour large dipoles more than r²SCAN's do, so it probably exaggerates differences between layers. The slab's free faces can set its gap. The melt's height is fixed by an assumed volume for each oxide, which the added thickness mostly repeats.", "note": "This is one small glass. Its step scatters from glass to glass by 0.6 to 1.2 V, depending on the layer, so only the mean of many is a prediction. A state's shares are as the DFT code divides it among the atoms, and another division would give other shares.", "zero_of_the_shifts": "The blank only adds HfO₂ to HfO₂, which should shift nothing, yet its vacuum step lies 0.26 ± 0.05 V from that of the stack with no layer, for an unknown cause. So the zero of these shifts is unsure by about that much, and those from the blank were mostly more negative than the measured ones.", "threshold_shift_of_all_cells_V": {"mean": -0.482, "standard_error": 0.075, "cells": 127, "mean_from_the_stack_with_no_layer": -0.213}, "r2SCAN": {"vacuum_step_hafnia_less_silica_eV": -0.313, "slab_gap_eV": 3.903, "highest_filled_state_shares": {"O": 0.94, "Si": 0.0, "Hf": 0.04, "Zr": 0.0, "Ca": 0.02}, "lowest_empty_state_shares": {"O": 0.43, "Si": 0.04, "Hf": 0.02, "Zr": 0.46, "Ca": 0.05}, "threshold_shift_V": -0.571, "largest_force_left_eV_per_angstrom": 0.059, "dopants": {"Ca": {"effective_coordination_number": 4.51, "oxygen_bond_angstrom": 2.296, "share_of_its_oxygens_on_Si": 0.74, "share_of_its_oxygens_on_Hf": 0.32}, "Zr": {"effective_coordination_number": 4.86, "oxygen_bond_angstrom": 2.044, "share_of_its_oxygens_on_Si": 0.81, "share_of_its_oxygens_on_Hf": 0.29}}, "Si_O_Si_bridges": 38, "oxygens_on_one_Si": 20, "O_O_bonds": 0}, "structure_from_the_learned_potentials": {"cell_angstrom": [10.5, 10.5, 29.0], "elements": "O Si O O O O Si O O O Si O O Si O O Si Si Si O O Si O O O Si Si O Si O O O Si O O Si Si O O Si O Si O Si O O O O Si Si O O Si O O Si O O Si O O O O O O O Si O O O Si O O O Hf O O O O O Hf O O Hf O O Hf O O O Hf O O O Hf O O O Hf O Hf O O O O O O O O O O O Hf O O Hf Hf Hf O O Hf O O Hf Hf Hf Hf Hf Hf Hf O O O Hf Hf Hf O O O O O O Hf O Zr Zr O O O O Zr O O Zr Ca O O O Ca Ca Ca O O O", "tags": "01001000101100110111010010110011010010011000100000010010000101110110111111221222111211221221211221211122211212222211212222212122211111112111121211111111111111111111", "positions_angstrom": [[7.891, 5.193, 6.591], [9.35, 2.05, 10.795], [6.822, 0.282, 8.321], [1.609, 0.13, 8.271], [1.955, 1.184, 10.449], [0.536, 1.276, 6.15], [8.693, 3.921, 7.255], [8.406, 7.182, 8.292], [10.072, 8.466, 10.288], [0.491, 7.145, 8.185], [8.804, 4.823, 10.322], [7.864, 1.791, 10.139], [2.058, 3.404, 5.641], [9.74, 7.282, 9.231], [9.812, 6.066, 10.272], [7.008, 9.025, 10.388], [4.563, 2.6, 8.53], [2.816, 4.174, 13.886], [3.688, 3.993, 10.964], [7.428, 5.384, 10.918], [5.439, 8.671, 8.024], [9.992, 8.071, 11.979], [3.94, 5.146, 5.502], [1.858, 6.798, 5.912], [2.737, 3.696, 12.256], [4.308, 0.776, 6.201], [5.893, 5.766, 11.152], [0.265, 9.375, 12.474], [6.03, 9.64, 9.175], [7.02, 7.79, 6.118], [3.319, 5.702, 13.89], [1.333, 0.434, 14.252], [7.302, 1.797, 8.587], [8.406, 7.945, 12.293], [4.41, 7.724, 5.757], [0.564, 7.515, 6.588], [7.934, 1.95, 16.276], [9.622, 7.086, 5.96], [4.414, 2.258, 5.452], [2.495, 9.82, 14.307], [10.102, 1.516, 12.107], [1.221, 1.483, 9.074], [6.127, 2.892, 8.627], [3.434, 6.524, 6.238], [2.992, 5.158, 10.093], [3.928, 3.719, 7.575], [5.436, 10.142, 5.844], [4.317, 1.161, 7.793], [8.194, 6.815, 6.712], [3.628, 3.622, 5.986], [8.135, 2.38, 7.303], [0.365, 6.83, 12.542], [0.884, 2.815, 6.57], [3.536, 6.479, 7.848], [10.152, 1.585, 9.434], [1.424, 10.497, 6.65], [8.848, 4.271, 8.816], [2.868, 0.084, 5.913], [5.616, 8.594, 6.408], [9.406, 3.638, 11.191], [0.703, 9.109, 6.331], [5.301, 6.334, 9.739], [5.135, 4.386, 11.555], [4.766, 9.996, 10.15], [10.112, 3.799, 6.482], [3.924, 2.717, 10.003], [3.695, 6.475, 9.441], [1.507, 2.741, 8.087], [3.164, 7.752, 10.291], [6.427, 1.839, 15.642], [7.414, 9.232, 12.021], [3.574, 2.924, 14.567], [6.634, 8.614, 19.754], [3.11, 9.62, 12.761], [10.099, 0.634, 22.018], [8.351, 10.018, 21.731], [10.312, 8.577, 19.16], [6.599, 9.696, 23.543], [8.35, 7.295, 21.539], [8.347, 2.045, 21.532], [1.186, 3.013, 19.583], [3.258, 3.503, 19.665], [10.026, 6.162, 19.999], [4.848, 8.549, 23.12], [5.141, 5.646, 18.296], [9.738, 3.452, 19.393], [1.348, 8.55, 23.124], [1.347, 4.772, 21.734], [9.459, 9.297, 15.124], [4.848, 10.019, 21.729], [8.348, 3.296, 23.118], [1.358, 1.743, 18.165], [8.349, 4.77, 21.732], [3.398, 6.457, 16.598], [8.444, 7.462, 19.42], [3.1, 2.003, 23.487], [3.103, 7.255, 23.496], [4.157, 3.108, 17.349], [6.598, 5.884, 22.023], [3.062, 0.758, 19.913], [9.986, 8.386, 16.753], [1.103, 9.708, 17.079], [4.846, 4.771, 21.732], [6.595, 7.256, 23.491], [6.597, 2.004, 23.486], [3.166, 6.234, 19.798], [6.407, 5.114, 16.013], [4.844, 7.296, 21.536], [2.551, 8.681, 19.012], [4.846, 2.045, 21.532], [10.095, 2.002, 23.491], [1.348, 10.02, 21.731], [3.098, 0.634, 22.017], [1.345, 7.298, 21.541], [6.033, 9.256, 12.867], [8.3, 2.126, 19.343], [8.35, 8.548, 23.122], [3.362, 4.853, 18.011], [3.097, 9.696, 23.544], [1.345, 2.047, 21.534], [4.847, 3.296, 23.118], [10.1, 9.695, 23.547], [10.096, 7.253, 23.5], [1.229, 6.991, 19.368], [10.098, 5.886, 22.026], [1.239, 10.389, 18.998], [1.346, 3.298, 23.12], [6.6, 0.633, 22.016], [3.097, 5.886, 22.024], [6.528, 9.906, 18.248], [10.179, 6.651, 15.485], [4.971, 0.723, 17.75], [6.563, 0.756, 19.864], [6.975, 4.871, 17.812], [5.065, 7.275, 19.444], [4.679, 2.058, 19.331], [6.597, 4.444, 23.545], [6.793, 6.135, 19.892], [1.367, 4.799, 18.43], [10.084, 0.797, 19.906], [8.304, 3.335, 17.08], [10.098, 4.443, 23.548], [2.866, 8.382, 16.998], [3.096, 4.444, 23.547], [4.565, 8.697, 11.685], [4.511, 1.69, 15.966], [2.145, 8.308, 14.868], [8.174, 0.028, 12.502], [3.623, 10.283, 15.425], [7.945, 0.932, 17.604], [9.69, 0.255, 13.833], [8.161, 8.743, 17.691], [4.942, 8.51, 17.754], [1.194, 6.473, 14.292], [1.677, 9.467, 10.526], [9.014, 1.649, 15.145], [5.474, 6.861, 12.255], [8.54, 6.15, 17.845], [1.744, 1.734, 12.506], [5.184, 6.42, 14.914], [10.137, 4.792, 16.932], [1.147, 7.193, 17.378], [1.294, 4.387, 14.456], [6.531, 3.202, 19.093]]}, "structure_after_r2SCAN": {"cell_angstrom": [10.5, 10.5, 29.0], "elements": "O Si O O O O Si O O O Si O O Si O O Si Si Si O O Si O O O Si Si O Si O O O Si O O Si Si O O Si O Si O Si O O O O Si Si O O Si O O Si O O Si O O O O O O O Si O O O Si O O O Hf O O O O O Hf O O Hf O O Hf O O O Hf O O O Hf O O O Hf O Hf O O O O O O O O O O O Hf O O Hf Hf Hf O O Hf O O Hf Hf Hf Hf Hf Hf Hf O O O Hf Hf Hf O O O O O O Hf O Zr Zr O O O O Zr O O Zr Ca O O O Ca Ca Ca O O O", "tags": "01001000101100110111010010110011010010011000100000010010000101110110111111221222111211221221211221211122211212222211212222212122211111112111121211111111111111111111", "positions_angstrom": [[7.891, 5.193, 6.591], [9.387, 2.034, 10.817], [6.822, 0.282, 8.321], [1.609, 0.13, 8.271], [2.024, 1.141, 10.388], [0.536, 1.276, 6.15], [8.693, 3.921, 7.255], [8.406, 7.182, 8.292], [10.112, 8.481, 10.24], [0.491, 7.145, 8.185], [8.778, 4.8, 10.335], [7.895, 1.809, 10.12], [2.058, 3.404, 5.641], [9.74, 7.282, 9.231], [9.75, 6.077, 10.283], [7.013, 8.96, 10.332], [4.563, 2.6, 8.53], [2.69, 4.059, 13.789], [3.587, 4.016, 10.947], [7.39, 5.287, 10.972], [5.439, 8.671, 8.024], [10.088, 8.088, 11.935], [3.94, 5.146, 5.502], [1.858, 6.798, 5.912], [2.535, 3.671, 12.141], [4.308, 0.776, 6.201], [5.86, 5.71, 11.152], [0.389, 9.396, 12.371], [6.03, 9.64, 9.175], [7.02, 7.79, 6.118], [3.275, 5.549, 13.778], [1.335, 0.406, 14.239], [7.302, 1.797, 8.587], [8.5, 7.97, 12.246], [4.41, 7.724, 5.757], [0.564, 7.515, 6.588], [7.866, 1.877, 16.059], [9.622, 7.086, 5.96], [4.414, 2.258, 5.452], [2.462, 9.766, 14.221], [10.28, 1.564, 12.074], [1.221, 1.483, 9.074], [6.127, 2.892, 8.627], [3.434, 6.524, 6.238], [2.935, 5.202, 10.073], [3.928, 3.719, 7.575], [5.436, 10.142, 5.844], [4.317, 1.161, 7.793], [8.194, 6.815, 6.712], [3.628, 3.622, 5.986], [8.135, 2.38, 7.303], [0.476, 6.842, 12.451], [0.884, 2.815, 6.57], [3.536, 6.479, 7.848], [10.166, 1.575, 9.437], [1.424, 10.497, 6.65], [8.848, 4.271, 8.816], [2.868, 0.084, 5.913], [5.616, 8.594, 6.408], [9.401, 3.626, 11.199], [0.703, 9.109, 6.331], [5.33, 6.177, 9.68], [5.008, 4.404, 11.616], [4.809, 10.064, 10.16], [10.112, 3.799, 6.482], [3.908, 2.752, 9.99], [3.742, 6.456, 9.429], [1.507, 2.741, 8.087], [3.322, 7.778, 10.263], [6.379, 1.777, 15.389], [7.512, 9.243, 11.926], [3.42, 2.712, 14.314], [6.569, 8.501, 19.508], [3.154, 9.724, 12.698], [10.039, 0.523, 21.746], [8.292, 9.907, 21.459], [10.246, 8.457, 18.854], [6.54, 9.585, 23.271], [8.29, 7.183, 21.267], [8.287, 1.934, 21.26], [1.144, 2.937, 19.334], [3.213, 3.409, 19.4], [9.967, 6.059, 19.732], [4.788, 8.438, 22.848], [5.079, 5.569, 18.032], [9.694, 3.346, 19.176], [1.288, 8.439, 22.852], [1.288, 4.661, 21.462], [9.42, 9.291, 14.924], [4.788, 9.908, 21.457], [8.288, 3.185, 22.846], [1.29, 1.656, 17.922], [8.289, 4.658, 21.46], [3.338, 6.386, 16.368], [8.383, 7.345, 19.16], [3.04, 1.892, 23.215], [3.043, 7.144, 23.224], [4.114, 3.036, 17.079], [6.539, 5.772, 21.751], [3.01, 0.65, 19.642], [9.914, 8.301, 16.53], [1.076, 9.612, 16.851], [4.786, 4.66, 21.46], [6.535, 7.144, 23.219], [6.538, 1.893, 23.214], [3.102, 6.117, 19.529], [6.369, 4.972, 15.798], [4.785, 7.185, 21.264], [2.507, 8.558, 18.778], [4.786, 1.934, 21.26], [10.035, 1.891, 23.218], [1.288, 9.909, 21.459], [3.038, 0.523, 21.745], [1.285, 7.187, 21.269], [6.157, 9.295, 12.812], [8.264, 2.017, 19.088], [8.29, 8.437, 22.85], [3.307, 4.764, 17.764], [3.037, 9.585, 23.272], [1.285, 1.936, 21.262], [4.787, 3.185, 22.846], [10.04, 9.584, 23.275], [10.036, 7.142, 23.228], [1.163, 6.87, 19.081], [10.038, 5.775, 21.754], [1.186, 10.299, 18.754], [1.287, 3.187, 22.848], [6.54, 0.522, 21.744], [3.037, 5.775, 21.752], [6.477, 9.796, 18.01], [10.033, 6.607, 15.231], [4.944, 0.65, 17.519], [6.526, 0.647, 19.606], [6.917, 4.774, 17.605], [4.994, 7.185, 19.186], [4.644, 1.971, 19.097], [6.538, 4.333, 23.273], [6.738, 6.023, 19.619], [1.305, 4.708, 18.157], [10.0, 0.662, 19.629], [8.238, 3.224, 16.92], [10.038, 4.332, 23.276], [2.85, 8.316, 16.78], [3.036, 4.333, 23.275], [4.638, 8.761, 11.695], [4.473, 1.591, 15.768], [2.121, 8.234, 14.657], [8.304, 0.07, 12.242], [3.599, 10.126, 15.353], [7.886, 0.817, 17.338], [9.759, 0.287, 13.715], [8.078, 8.633, 17.434], [4.896, 8.423, 17.503], [1.173, 6.409, 14.249], [1.75, 9.425, 10.392], [8.986, 1.677, 14.943], [5.47, 6.884, 12.191], [8.494, 6.043, 17.592], [1.999, 1.54, 12.458], [5.153, 6.305, 14.748], [10.075, 4.656, 16.642], [1.085, 7.087, 17.072], [1.231, 4.321, 14.494], [6.462, 3.096, 18.873]]}, "run_times": ["melt and quench of 2 cells with the learned potential PET-MAD, 64 runs (164 atoms): 1,963 to 5,732 s each on 4 vCPUs (AMD EPYC, Intel Xeon).", "r²SCAN relaxation, 127 runs (164 atoms): 104 to 916 s each on 16 vCPUs (AMD EPYC, Intel Xeon).", "HSE06 single point, 4 runs (164 atoms): 477 to 692 s each on 16 vCPUs (AMD EPYC, Intel Xeon)."]}